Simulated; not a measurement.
{"formula": "Sr2CaAsN", "space_group": "P4/mmm", "property": "band gap", "method": {"name": "HSE06, without phonons or spin–orbit coupling, but for the values that name the coupling", "program": "dft", "known_error": "In our tests on 27 semiconductors to which it gave under 1 eV, HSE06 missed the measured gap by 0.2 eV on average."}, "values": {"band_gap_eV": 0.94, "gap_type": "direct", "valence_top_at": "Γ", "conduction_bottom_at": "Γ", "least_direct_gap_eV": 0.94, "band_gap_with_spin_orbit_eV": 0.92}, "structure": {"cell": {"a": 5.068, "c": 4.749}, "sites": [["Sr", "2e", 0, 0.5, 0.5], ["Ca", "1a", 0, 0, 0], ["As", "1c", 0.5, 0.5, 0], ["N", "1b", 0, 0, 0.5]], "relaxed_in": "r²SCAN+rVV10", "starting_structure": "a calculated one from the Alexandria database"}, "ground_state": {"method": "r²SCAN+rVV10", "program": "dft", "energy_above_hull_meV_per_atom": 34, "band_gap_eV": 0.55, "magnetic_order": "none"}, "notes_on_the_results": {"notes": ["The gap with spin–orbit coupling is HSE06's, less the 0.02 eV that the coupling takes from the gap in r²SCAN on this structure."]}, "run_times": {"this_property": ["HSE06 single point (5 atoms, 128 k-points): 11 s on 16 vCPUs (AMD EPYC).", "r²SCAN single point, 2 runs (5 atoms): 6 s (5×5×5 k-mesh) and 7 s (320 k-points) on 4 vCPUs (AMD EPYC).", "r²SCAN single point with band energies, 2 runs (5 atoms, 180 k-points): 7 s (bands at 3 k-points) and 10 s (bands at 113 k-points) on 4 vCPUs (AMD EPYC).", "r²SCAN+SOC single point with band energies (5 atoms, 128 k-points, with a search for the band edges over many further k-points): 6 s on 16 vCPUs (AMD EPYC).", "Together these used 6.5 vCPU-minutes.", "Of these, the runs added for a study of the band edges with spin–orbit coupling (methods run: r²SCAN, r²SCAN+SOC) used 3.6 vCPU-minutes.", "A calculation may also rest on runs that weren't added for it."]}}